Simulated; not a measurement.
{"formula": "CoPt12Ga3", "space_group": "P4/mmm", "property": "orbital make-up of the electronic states", "method": {"name": "r²SCAN, with Löwdin's projections of the states", "program": "our DFT code", "known_error": "In our tests on 61 crystals, our DFT code and VASP agreed within 0.05 eV on a centre and 1 point on a share nine times in ten, but another choice of orbitals often changes a share by 10 to 60% of itself, and typically moves a centre by 0.1 eV, or by 0.3 for an early metal's d and 0.7 for a metal's p."}, "notes": ["Our DFT code projects the states on free atoms' orbitals, made orthogonal by Löwdin's method, and our own script averages over energy, so counts and shares are approximate.", "A shell's centre is the mean energy of the middle 80% of its filled states, over all its element's atoms, and its marks are the means around their 10% and 90% points. Its count includes its share of the bonds, so a formally empty shell has one too.", "Energies are from the Fermi level, and states are counted down to −12 eV, or −17 for Ga 4s and Ga 4p. A shell may have gaps between its marks, so its centre is a mean and needn't be a level. Weight in a distant band can pull a mark far out, and the centre too.", "Densities of states are of both spins, and are converged to about 5%, except beside narrow peaks and in dips. Those at the Fermi level are averaged over about 0.1 eV, so beside a steep edge they take in its tail.", "The rest of the states lies in shells that aren't named, such as most elements' outer s, or in no orbital, as between the atoms. Most metals' empty p shells aren't projected on, so their neighbours' counts and shares take in part of that weight.", "These states are calculated without spin–orbit coupling, which would split Pt 5d.", "The remaining notes are on the crystal's structure and ground state.", "r²SCAN puts the magnetic metals Cr, Fe and Co too low in energy beside many of their compounds, so one that has been made can seem unstable, most of all where that element is among its competing phases.", "r²SCAN can give a metal moments that are too large, or that the real one lacks, and can choose the wrong order."], "caution": "The crystal's structure or ground state is in some doubt; see the notes after the results.", "structure": {"cell": {"a": 3.897, "c": 15.62}, "sites": [["Co", "1a", 0, 0, 0], ["Pt", "1c", 0.5, 0.5, 0], ["Pt", "1d", 0.5, 0.5, 0.5], ["Pt", "2h", 0.5, 0.5, 0.2489], ["Pt", "4i", 0, 0.5, 0.1228], ["Pt", "4i", 0, 0.5, 0.3745], ["Ga", "1b", 0, 0, 0.5], ["Ga", "2g", 0, 0, 0.2502]], "relaxed_in": "r²SCAN", "starting_structure": "a calculated one from the Alexandria database"}, "values": {"filled_shells": {"Co 3d": {"electrons_per_atom": 7.5, "centre_eV": -3.02, "lower_mark_eV": -5.3, "upper_mark_eV": -0.8}, "Pt 5d": {"electrons_per_atom": 8.9, "centre_eV": -3.51, "lower_mark_eV": -6.1, "upper_mark_eV": -1.1}, "Ga 4s": {"electrons_per_atom": 1.3, "centre_eV": -6.86, "lower_mark_eV": -9.8, "upper_mark_eV": -0.7}, "Ga 4p": {"electrons_per_atom": 2.1, "centre_eV": -5.02, "lower_mark_eV": -7.9, "upper_mark_eV": -1.8}}, "states_at_the_fermi_level_per_eV_per_atom": 0.7, "mean_states_per_eV_per_atom_in_ranges_from_the_fermi_level": {"−1.5 to 0 eV": 0.89, "−0.3 to 0 eV": 0.72, "0 to 0.3 eV": 0.62, "0 to 1.5 eV": 0.39}, "shares_at_the_fermi_level_percent": {"Pt 5d": 85, "Co 3d": 4, "Ga 4s": 3, "Ga 4p": 2, "the rest": 7}, "states_at_the_fermi_level_per_eV_per_atom_of_its_element": {"Co 3d": 0.42, "Pt 5d": 0.8, "Ga 4s": 0.096, "Ga 4p": 0.087}}, "ground_state": {"method": "r²SCAN", "program": "our DFT code", "energy_above_hull_meV_per_atom": 21, "magnetic_order": "ferromagnetic", "kind_of_order_is_decided_in_this_method": false}, "notes_on_the_results": {"notes": ["Within 1.5 eV of the Fermi level the density of states, per eV and atom and averaged over about 0.1 eV, is highest (1.35) at the lower end of that range. Within 1.5 eV of the Fermi level it is lowest (0.13) at +1.30 eV.", "The remaining notes are on the crystal's structure and ground state.", "The magnetic order is undecided, since the lowest states are too close to rank with confidence."]}, "run_times": {"this_property": ["Our DFT code, r²SCAN single point with density of states (16 atoms, 243 k-points, 1,445-point k-mesh for the density of states, spin-polarised): 87 s on 16 vCPUs (AMD EPYC)."]}}